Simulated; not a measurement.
{"property": "adsorption energy", "adsorbate": "Hmmp", "adsorbate_name": "1-methoxy-2-methyl-2-propanol", "adsorbate_formula": "C5H12O2", "surface": "bare Cu(111)", "series": ["Adsorption of Hmmp on the metals, nitrides and oxides that meet in selective deposition, changing the surface"], "definition": "The energy of the slab with one adsorbate, less those of the relaxed clean slab and the free adsorbate, so that a negative one means binding. It has no zero-point, thermal or spin–orbit term.", "method": "Plane-wave PAW DFT, with a dipole correction and Gaussian smearing of 0.2 eV, extrapolated to none. r²SCAN+rVV10 relaxed the slabs at a cutoff of 570 eV with a shifted 2×2 mesh, and their energies are single points with a shifted 4×4 mesh. rev-vdW-DF2 and vdW-DF2 each relaxed the lowest structure and its references again, with no search of its own (so a looser form may be lower in it) and with the slab scaled to its own lattice, at 510 eV (570 for vdW-DF2). The free adsorbate is in a box, at Γ with 0.01 eV of smearing, relaxed from a conformer that the learned potential OrbMol chose. The DFT code's cutoffs are the middle of a smooth edge, and its single points have its search for lower electronic states. The slab's runs have no spin.", "slab": "The slab was cut from the bulk crystal, with 4 atomic layers. The lowest 2 are held at the bulk's places. Its cell has 64 Cu, and one adsorbate on one side, which is 1.14 per nm².", "search": "The learned potential PET-MAD with D3 and another learned potential proposed poses from 240 starts and 48 further moves. DFT took a few steps in 10 trials, and went on to relax 4. The search was for the whole molecule, and didn't look for its reactions, whose products may lie much lower. Starts were put in contact, so a barrier may lie between the gas and a structure here.", "known_errors": "Against 16 measured energies of NH₃ and small organic molecules on Cu, Ag, Au and Pt, r²SCAN+rVV10 failed our check. It missed them by 0.22 eV on average (31% of their mean), always binding too strongly, and changes between like cases by 0.22 eV (42%). The other methods' errors in the energies were 11% in rev-vdW-DF2, 34% in vdW-DF2 and 55% in RPBE (4 cases). Against the RPA on its own structures, on Cu, Ru, Mo and TiN, r²SCAN+rVV10 bound molecules more strongly by 0.42 eV on average (44%, in 38 cases), and atoms and radicals by 0.45 eV (12%, in 17). rev-vdW-DF2 did so by 21% and 13%. In 70 random cases, two searches that were at least as thorough as this one differed by over 0.05 eV in five (by up to 1.2 eV, or about 50%), and in a sixth only one of them found a minimum with the molecule whole. So a lower structure is missed in a few per cent or more. In 25 cases, 1.3 to 2 times the area moved the energy by 0.02 eV on average (1%), and 0.19 at most. On ten metallic faces two more held layers moved CO's and O's energies by 0.06 eV on average (2%), and by 0.13 at most.", "adsorption_energy_eV": {"r²SCAN+rVV10": -0.92, "rev-vdW-DF2": -0.69, "vdW-DF2": -0.57}, "agreement": "The 3 functionals agree on the sign. They span 0.35 eV, or 38% of r²SCAN+rVV10's value.", "log10_of_the_desorption_rate_per_s": {"about": "Only an estimate, which takes the binding energy for the barrier. Its prefactor of 1e16 per second is assumed, and could be off by two or three powers of ten. Each 0.1 eV of error in the energy is about another, and r²SCAN+rVV10 mostly binds too strongly, so the true rate is probably higher, and may lie outside the range. A reaction may come first.", "150 °C": {"r²SCAN+rVV10": 5, "range_over_the_functionals": [5, 9]}, "300 °C": {"r²SCAN+rVV10": 8, "range_over_the_functionals": [8, 11]}}, "in_r²SCAN+rVV10": {"geometry": {"about": "A bond here is a distance within 0.4 Å of the sum of two covalent radii, or 0.3 Å with H.", "binding": "1 of its O is bonded to 1 Cu of the surface.", "bonds_to_the_surface": {"adsorbate O (which had bonds to 1 C and 1 H) to surface Cu": {"ang": [2.18], "bond_index_ICOBI": [0.12]}}, "height_of_its_lowest_O_over_the_outermost_Cu_ang": 2.27, "its_most_changed_bonds_free_and_adsorbed_ang": {"C–O": [[1.431, 1.458], [1.416, 1.411], [1.411, 1.414]]}, "angles_free_and_adsorbed_deg": {"at its bonded O": [[106.1], [106.3]]}, "largest_move_in_the_slab_but_for_H_ang": {"Cu": 0.11}, "shortest_distance_to_its_periodic_images_ang": 3.56}, "parts_of_the_energy_eV": {"straining_the_slab": 0.04, "straining_the_adsorbate": 0.03, "between_its_periodic_images_without_the_slab": -0.01, "joining_the_two_in_those_shapes": -0.98}, "rVV10's_term_within_the_whole_eV": -0.5, "bader_charges_e": {"net_on_the_adsorbate's_atoms": -0.02, "at_its_closest_bonds_before_and_after": {"adsorbate O (which had bonds to 1 C and 1 H)": [-1.12, -1.13], "surface Cu": [-0.03, 0.15]}}, "dipole_of_the_free_adsorbate_debye": 2.21, "work_function_clean_and_covered_eV": [4.93, 3.66], "d_band_centre_of_the_clean_site_from_the_fermi_level_eV": {"Cu": -2.6}, "other_relaxed_structures": [{"binding": "Its H is near enough to the surface's Cu for a long or partial bond.", "closest_bonds": ["adsorbate H (which had bonds to 1 C) to surface Cu, 2.18 Å"], "energy_from_the_same_zero_eV": -0.61}], "structure": {"about": "In Å, from the slab's nearest atom, with z along the outward normal.", "cell_ang": [[10.07, 0.0, 0.0], [-5.035, 8.721, 0.0], [0.0, 0.0, 27.0]], "adsorbate": ["C -0.66 -3.84 3.21", "O -0.67 -2.43 3.21", "C 0.63 -1.88 3.24", "C 0.50 -0.37 3.29", "C 1.84 0.30 3.12", "C -0.21 0.10 4.55", "O -0.33 0.04 2.15", "H -0.24 -4.23 4.15", "H -0.07 -4.23 2.37", "H -1.69 -4.17 3.10", "H 1.19 -2.18 2.33", "H 1.19 -2.24 4.12", "H 2.48 0.09 3.98", "H 2.36 -0.07 2.22", "H 1.72 1.38 3.03", "H 0.38 -0.17 5.43", "H -1.19 -0.37 4.64", "H -0.33 1.18 4.53", "H -1.14 -0.49 2.21"], "nearest_atoms_of_the_slab": ["Cu 0.00 0.00 0.00", "Cu 2.53 0.00 -0.13", "Cu 1.26 -2.20 -0.13", "Cu -0.01 -4.36 -0.12", "Cu -2.56 0.00 -0.14", "Cu -1.29 -2.19 -0.13", "Cu -1.28 2.20 -0.12", "Cu 1.25 2.20 -0.13", "Cu -2.53 -4.36 -0.11", "Cu 3.77 -2.18 -0.11", "Cu 2.51 -4.36 -0.11", "Cu 3.77 2.18 -0.12", "Cu 5.02 0.00 -0.11", "Cu 1.25 -6.54 -0.12"]}}, "as_the_other_functionals_relaxed_it": {"rev-vdW-DF2": {"lattice_longer_by_percent": 1.3, "bond_from_its_O_to_Cu_ang": 2.25}, "vdW-DF2": {"lattice_longer_by_percent": 5.4, "binding": "Its O is near enough to the surface's Cu for a long or partial bond.", "distance_from_its_O_to_Cu_ang": 2.45}}, "orbital_levels_from_the_vacuum_eV": {"about": "An empty level within 1.2 eV of the vacuum is left out.", "r²SCAN+rVV10": {"free_adsorbate": {"highest_filled": -6.38}}}, "runs_below": "They are those on the slab with its adsorbate, and any that ran out of memory. The references' had like inputs, and are left out with their warnings. The first steps were stopped after six on purpose, which the DFT code can call a failure.", "run_times": ["relaxations with a learned potential, and not DFT (83 atoms): 41 s on one shared H100.", "search for poses with the learned potential PET-MAD-S 1.6.0 and D3 (83 atoms): 1,024 s on 16 vCPUs (Intel Xeon).", "r²SCAN+rVV10 first steps from several poses in the DFT code, 3 runs (83 atoms): 699 to 1,012 s each on 8 vCPUs (AMD EPYC).", "r²SCAN+rVV10 relaxation, 4 runs (83 atoms): 92 to 1,255 s each on 8 vCPUs (AMD EPYC, Intel Xeon).", "r²SCAN+rVV10 single point, 2 runs (83 atoms): 424 to 614 s each on 16 vCPUs (AMD EPYC, Intel Xeon).", "rev-vdW-DF2 relaxation (83 atoms): 518 s on 8 vCPUs (AMD EPYC).", "rev-vdW-DF2 single point (83 atoms): 86 s on 16 vCPUs (AMD EPYC).", "vdW-DF2 relaxation (83 atoms): 655 s on 8 vCPUs (AMD EPYC).", "vdW-DF2 single point (83 atoms): 123 s on 16 vCPUs (AMD EPYC)."]}